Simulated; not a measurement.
{"formula": "FeF3", "space_group": "Fd-3m", "property": "effective masses", "method": {"name": "r²SCAN+U without spin–orbit coupling or phonons, as the bare bands' conductivity masses, averaged over each edge's carriers at 300 K", "program": "The DFT code and BoltzTraP2 26.3.1"}, "notes": ["The distance to the next band is the least at one k-point, among the states within 0.1 eV of the edge.", "The masses are averaged over magnetic domains.", "The moments are held in their order, which a real crystal may have lost at 300 K. Another order, even of nearly the same energy, can halve or double a heavy mass.", "Values are capped at 50 mₑ. A heavier mass is only rough, and the interpolation's noise can make it far too light.", "These masses can depend strongly on the U, and with the same U two codes differed by a quarter in one of our tests. Real carriers in such a crystal may hop as small polarons, which are left out.", "The remaining notes are on the crystal's structure and ground state.", "A real form can lie above another if it is made at high pressure or temperature. DFT can also misrank two forms, as r²SCAN puts rutile above anatase, and hcp Co above bcc.", "In our tests on five chlorides and bromides, the gap in r²SCAN with a U was up to 1.5 eV too narrow. We have tested no fluoride, whose gap may be several eV too narrow.", "r²SCAN+U can choose the wrong magnetic order, or give one to a crystal that really has none."], "caution": "Some of these results are doubtful; see the notes after them.", "structure": {"origin_choice": 2, "cell": {"a": 10.363}, "sites": [["Fe", "16c", 0, 0, 0], ["F", "48f", 0.3106, 0.125, 0.125]], "relaxed_in": "r²SCAN+U (U = 2.5 eV on Fe)", "starting_structure": "a measured one from the Crystallography Open Database"}, "values": {"electron_mass_mₑ": "over 50", "electron_density_of_states_mass_mₑ": 38, "effective_density_of_conduction_states_at_300_K_per_cm3": 5.8e+21, "distance_to_the_next_conduction_band_of_its_spin_eV": 0.0, "hole_mass_mₑ": 3.6, "hole_density_of_states_mass_mₑ": 3.8, "effective_density_of_valence_states_at_300_K_per_cm3": 1.9e+20, "distance_to_the_next_valence_band_of_its_spin_eV": 0.2}, "ground_state": {"method": "r²SCAN+U", "program": "dft", "energy_above_hull_meV_per_atom": 31, "magnetic_order": "antiferromagnetic"}, "notes_on_the_results": {"notes": ["Electrons: 160 mₑ in all directions. Their density-of-states mass, with all bands and valleys, is 37.8 mₑ. At the edge's own wavevector, the next band of its spin lies 0.01 eV higher. Among the states within 0.1 eV of the edge, that vertical distance falls to zero.", "The magnetic cell is twice as large as the crystal's primitive cell. That folds the bands, so the next band can be the same one, brought from another wavevector.", "The remaining notes are on the crystal's structure and ground state.", "The crystal lies 31 meV per atom above another structure of this formula, a measured one (COD 1000476) in space group R-3c.", "In its magnetic order, a distortion shifts atoms by up to 0.01 Å, which is averaged out in the structure that is given."], "on_the_method": {"known_error": "We have no test on magnets or on bands as narrow as its electrons' and holes', whose masses depend strongly on the functional and the U, and whose real carriers often hop as small polarons."}}, "run_times": {"this_property": ["r²SCAN+U single point with band energies, 8 runs (32 atoms, 72 k-points, spin-polarised): from 20 s (bands at 1 k-point) to 2.7 min (bands at 160 k-points) on 16 vCPUs (AMD EPYC), summing to 15 min.", "BoltzTraP2, band interpolation and Boltzmann transport (32 atoms, 32 bands, 198 irreducible k-points): 7 s on 4 vCPUs (Intel Xeon).", "Together these used 4.1 vCPU-hours."]}}